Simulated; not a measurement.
{"material": "amorphous SiO₂/largely crystalline HfO₂ with an oxide layer of 75% Ta and 25% Gd", "family": "dipole layers between amorphous silica and largely crystalline hafnia", "design": {"dopant": "Gd", "codopant": "Ta", "share": 75}, "added_cations_1e14_per_cm2": {"Gd": 1.81, "Ta": 5.44}, "method": "Learned potentials made this structure. NEP89 quenched the two films, and PET-MAD relaxed them, and then, with every mass set to 25 u, melted the middle of the stack at 5000 K, held it at 3200 K for 4.5 ps, cooled it to 1400 K in 9 ps and then to 100 K, and relaxed it. r²SCAN in VASP at 420 eV (PAW, Γ point, dipole correction) then relaxed it for up to 12 steps, towards 0.12 eV/Å. Atoms tagged 0 stayed where the potentials put them, and those tagged 2 moved as one body. A threshold shift is the vacuum step of a blank, which is the same stack with a layer of HfO₂, less this stack's. The learned potential is poor for open 4f shells, so it melted Y in place of Gd, and only the DFT relaxation tells the two apart. There Gd is trivalent, with its 4f electrons held in the core, so their levels are left out of the gap. Our DFT code has no PAW file of Eu, Gd or Yb with 4f in the core, so VASP calculated these cells. The undoped ones are our DFT code's.", "check_against_measurements": "This method missed its check: for six elements, differences between mean shifts were 0.32 V off, where 0.25 was allowed and predicting no change gives 0.44. That supports a large change's direction, and not its size. The other quantities are unchecked. Measured with Gd alone, in other stacks: about −0.35 V from a cap of unknown dose, though +0.11 V without the gate's silicon overlayer (Caraveo-Frescas et al., Applied Physics Letters, 2012).", "limits": "There is no silicon channel, gate metal or fixed charge, and the layer was put at the interface by hand. The potentials have no explicit long-range electrostatics. PET-MAD's energies favour large dipoles more than r²SCAN's do, so it probably exaggerates differences between layers. The slab's free faces can set its gap. The melt's height is fixed by an assumed volume for each oxide, which the added thickness mostly repeats.", "note": "This is one small glass. Its step scatters from glass to glass by 0.6 to 1.2 V, depending on the layer, so only the mean of many is a prediction. A state's shares are of its weight inside VASP's PAW spheres, and another division would give other shares.", "zero_of_the_shifts": "The blank only adds HfO₂ to HfO₂, which should shift nothing, yet its vacuum step lies 0.26 ± 0.05 V from that of the stack with no layer, for an unknown cause. So the zero of these shifts is unsure by about that much, and those from the blank were mostly more negative than the measured ones. This layer's mean shift is negative from the blank and positive from the stack with no layer, so the calculation doesn't show which way it moves a threshold.", "threshold_shift_of_all_cells_V": {"mean": -0.2, "standard_error": 0.069, "cells": 125, "mean_from_the_stack_with_no_layer": 0.067}, "r2SCAN": {"vacuum_step_hafnia_less_silica_eV": -0.583, "slab_gap_eV": 3.721, "highest_filled_state_shares": {"O": 0.92, "Si": 0.0, "Hf": 0.08, "Ta": 0.0, "Gd": 0.0}, "lowest_empty_state_shares": {"O": 0.15, "Si": 0.0, "Hf": 0.23, "Ta": 0.61, "Gd": 0.01}, "threshold_shift_V": -0.845, "largest_force_left_eV_per_angstrom": 0.115, "dopants": {"Gd": {"effective_coordination_number": 5.71, "oxygen_bond_angstrom": 2.32, "share_of_its_oxygens_on_Si": 0.1, "share_of_its_oxygens_on_Hf": 0.9}, "Ta": {"effective_coordination_number": 4.66, "oxygen_bond_angstrom": 1.92, "share_of_its_oxygens_on_Si": 0.22, "share_of_its_oxygens_on_Hf": 0.67}}, "Si_O_Si_bridges": 44, "oxygens_on_one_Si": 8, "O_O_bonds": 0}, "structure_from_the_learned_potentials": {"cell_angstrom": [10.5, 10.5, 30.0], "elements": "O Si Si Si O O O Si O O O Si Si O Si O Si Si Si O Si O O Si O O O Si Si O O O O O Si O O Si O O Si O O O O Si O O Si O O O O Si O Si O O O Si Si O O Si O O O O O O O O O O O O O O O Hf O O O Hf O O O Hf O O Hf O Hf O O O O Hf O O O Hf O O Hf O O Hf Hf Hf O O O Hf O Hf O O O O O Hf Hf Hf Hf O O O Hf Hf O O Hf O O O Hf Hf Hf O Hf O O O O O Ta O O O Ta O O O O Gd Ta Ta O O Gd O O O O Ta Ta O O O", "tags": "00111100000110111001000110100110001110100111110011010100111110001101111012212111111212121221211121122221122121122121221212122111122212221121222111111111111111111111111111", "positions_angstrom": [[3.377, 3.662, 6.092], [4.443, 4.417, 7.075], [6.996, 6.4, 9.325], [4.531, 1.464, 11.977], [3.403, 0.896, 18.844], [1.064, 6.265, 12.511], [4.053, 10.207, 8.54], [3.452, 9.07, 7.537], [10.32, 10.194, 5.905], [0.429, 7.787, 7.188], [9.6, 4.135, 7.403], [4.121, 8.955, 12.187], [4.872, 9.789, 9.89], [0.727, 4.237, 5.448], [5.885, 4.864, 11.552], [4.54, 8.379, 10.562], [1.18, 7.708, 11.732], [1.226, 7.245, 8.537], [0.24, 4.218, 8.522], [0.783, 4.432, 14.547], [5.361, 7.169, 7.02], [0.87, 9.965, 8.36], [9.397, 2.346, 5.414], [9.117, 9.103, 12.992], [0.671, 1.299, 10.254], [4.699, 8.564, 6.633], [7.824, 1.744, 10.837], [9.644, 3.925, 5.816], [10.428, 0.563, 9.035], [2.641, 8.254, 12.151], [9.056, 10.33, 9.485], [4.219, 6.012, 6.953], [7.773, 5.666, 8.047], [6.551, 6.678, 6.028], [0.756, 2.814, 10.85], [4.578, 2.327, 10.602], [10.233, 3.715, 9.953], [0.819, 9.331, 6.86], [5.995, 1.147, 12.599], [2.749, 7.837, 8.375], [1.814, 3.294, 6.294], [7.433, 7.38, 10.61], [3.545, 1.947, 13.13], [3.869, 9.843, 13.613], [6.552, 5.058, 10.096], [1.489, 5.801, 14.026], [6.019, 4.172, 6.683], [0.948, 5.666, 8.633], [7.862, 0.153, 10.505], [4.109, 0.016, 11.255], [9.992, 1.498, 7.782], [0.037, 8.689, 12.378], [1.41, 1.772, 5.884], [3.76, 3.665, 10.156], [2.364, 9.515, 6.409], [7.235, 5.285, 6.538], [3.096, 5.372, 14.057], [2.219, 3.43, 10.555], [0.884, 7.663, 10.119], [7.238, 2.158, 12.305], [6.845, 7.515, 12.173], [4.112, 3.984, 8.6], [5.928, 7.349, 8.548], [10.37, 1.303, 6.2], [6.513, 3.589, 12.27], [0.317, 2.841, 12.382], [1.483, 3.366, 7.892], [8.234, 9.927, 11.904], [6.424, 10.228, 9.864], [8.838, 4.772, 13.657], [4.301, 4.787, 11.208], [8.346, 4.826, 5.421], [8.33, 9.1, 20.153], [3.353, 5.299, 22.768], [10.352, 0.048, 22.765], [8.516, 1.434, 20.859], [6.851, 7.826, 22.578], [2.673, 4.021, 19.687], [8.939, 7.597, 16.139], [0.251, 7.217, 16.866], [5.09, 6.685, 21.01], [10.289, 4.177, 19.252], [4.889, 9.15, 20.267], [10.352, 3.825, 24.154], [1.962, 8.857, 20.059], [8.601, 2.531, 24.525], [7.428, 4.28, 20.142], [1.602, 1.162, 23.048], [5.543, 2.674, 18.445], [5.101, 7.784, 24.534], [3.353, 3.824, 24.151], [6.372, 1.111, 16.446], [5.104, 1.161, 23.048], [6.253, 7.066, 15.682], [1.673, 6.486, 20.852], [0.182, 1.298, 17.964], [3.351, 2.572, 22.564], [1.551, 0.028, 18.963], [3.79, 7.123, 18.717], [1.606, 4.971, 24.585], [3.352, 0.046, 22.762], [8.602, 6.417, 23.065], [1.601, 2.531, 24.519], [5.66, 3.632, 15.295], [8.354, 5.571, 19.08], [8.602, 10.228, 24.582], [10.353, 5.301, 22.772], [6.656, 8.122, 20.543], [10.351, 9.081, 24.16], [5.18, 0.265, 17.929], [1.428, 0.133, 14.778], [5.102, 2.53, 24.52], [10.345, 2.576, 22.567], [5.442, 6.709, 17.453], [5.103, 4.97, 24.584], [10.162, 8.184, 20.534], [10.343, 7.828, 22.579], [8.599, 7.785, 24.54], [2.972, 2.614, 15.613], [6.851, 2.574, 22.565], [5.103, 1.654, 20.994], [8.602, 1.164, 23.05], [6.869, 2.41, 20.322], [5.104, 6.413, 23.062], [6.854, 3.823, 24.153], [8.596, 6.698, 20.919], [0.853, 9.23, 17.265], [8.28, 3.4, 15.889], [9.809, 3.21, 17.297], [3.352, 9.079, 24.157], [6.854, 5.299, 22.77], [1.603, 10.226, 24.579], [8.743, 0.397, 19.071], [5.101, 10.226, 24.58], [1.599, 7.785, 24.532], [8.604, 4.972, 24.586], [10.338, 0.117, 16.037], [3.324, 2.283, 20.393], [6.852, 9.079, 24.16], [9.482, 5.259, 17.134], [1.602, 6.414, 23.062], [6.853, 0.046, 22.765], [3.35, 7.824, 22.577], [6.731, 0.49, 19.217], [4.083, 5.267, 16.792], [9.17, 9.846, 14.443], [3.563, 7.814, 20.4], [8.655, 10.195, 17.13], [8.209, 2.464, 18.246], [1.135, 6.948, 15.109], [1.32, 5.26, 19.369], [10.332, 2.15, 15.576], [6.227, 6.068, 12.56], [5.712, 8.9, 17.447], [1.589, 5.768, 17.651], [7.952, 5.686, 15.452], [6.625, 2.936, 16.9], [9.801, 3.267, 13.951], [6.81, 5.009, 17.44], [5.689, 8.55, 12.663], [7.278, 9.057, 15.794], [1.749, 1.219, 20.779], [10.384, 10.087, 19.929], [6.896, 7.004, 18.909], [8.094, 7.805, 13.225], [3.154, 0.708, 14.715], [3.865, 4.2, 15.339], [3.877, 0.154, 16.303], [10.231, 6.956, 18.969], [8.383, 2.049, 13.402]]}, "structure_after_r2SCAN": {"cell_angstrom": [10.5, 10.5, 30.0], "elements": "O Si Si Si O O O Si O O O Si Si O Si O Si Si Si O Si O O Si O O O Si Si O O O O O Si O O Si O O Si O O O O Si O O Si O O O O Si O Si O O O Si Si O O Si O O O O O O O O O O O O O O O Hf O O O Hf O O O Hf O O Hf O Hf O O O O Hf O O O Hf O O Hf O O Hf Hf Hf O O O Hf O Hf O O O O O Hf Hf Hf Hf O O O Hf Hf O O Hf O O O Hf Hf Hf O Hf O O O O O Ta O O O Ta O O O O Gd Ta Ta O O Gd O O O O Ta Ta O O O", "tags": "00111100000110111001000110100110001110100111110011010100111110001101111012212111111212121221211121122221122121122121221212122111122212221121222111111111111111111111111111", "positions_angstrom": [[3.377, 3.662, 6.092], [4.443, 4.417, 7.075], [6.987, 6.382, 9.312], [4.492, 1.425, 11.957], [3.241, 0.93, 18.63], [0.968, 6.206, 12.366], [4.053, 10.207, 8.54], [3.452, 9.07, 7.537], [10.32, 10.194, 5.905], [0.429, 7.787, 7.188], [9.6, 4.135, 7.403], [4.078, 8.904, 12.164], [4.854, 9.751, 9.878], [0.727, 4.237, 5.448], [5.876, 4.829, 11.526], [4.509, 8.336, 10.539], [1.135, 7.681, 11.678], [1.226, 7.245, 8.537], [0.24, 4.218, 8.522], [0.651, 4.46, 14.514], [5.361, 7.169, 7.02], [0.87, 9.965, 8.36], [9.397, 2.346, 5.414], [9.075, 9.067, 12.9], [0.67, 1.279, 10.257], [4.699, 8.564, 6.633], [7.753, 1.693, 10.738], [9.644, 3.925, 5.816], [10.428, 0.563, 9.035], [2.602, 8.191, 12.117], [9.053, 10.305, 9.435], [4.219, 6.012, 6.953], [7.773, 5.666, 8.047], [6.551, 6.678, 6.028], [0.761, 2.8, 10.834], [4.56, 2.286, 10.579], [10.227, 3.693, 9.943], [0.819, 9.331, 6.86], [5.962, 1.106, 12.562], [2.749, 7.837, 8.375], [1.814, 3.294, 6.294], [7.434, 7.35, 10.589], [3.502, 1.93, 13.094], [3.835, 9.795, 13.574], [6.525, 5.044, 10.069], [1.36, 5.799, 13.908], [6.019, 4.172, 6.683], [0.948, 5.666, 8.633], [7.832, 0.103, 10.421], [4.09, -0.028, 11.232], [9.992, 1.498, 7.782], [0.001, 8.673, 12.309], [1.41, 1.772, 5.884], [3.757, 3.635, 10.142], [2.364, 9.515, 6.409], [7.235, 5.285, 6.538], [2.952, 5.36, 13.922], [2.216, 3.409, 10.52], [0.841, 7.697, 10.075], [7.2, 2.102, 12.216], [6.818, 7.484, 12.13], [4.112, 3.984, 8.6], [5.928, 7.349, 8.548], [10.37, 1.303, 6.2], [6.501, 3.54, 12.205], [0.354, 2.805, 12.366], [1.483, 3.366, 7.892], [8.162, 9.849, 11.81], [6.405, 10.156, 9.794], [8.776, 4.758, 13.385], [4.292, 4.752, 11.203], [8.346, 4.826, 5.421], [8.177, 9.059, 19.766], [3.183, 5.334, 22.442], [10.181, 0.083, 22.439], [8.352, 1.449, 20.571], [6.681, 7.861, 22.252], [2.541, 4.054, 19.372], [8.736, 7.608, 15.965], [0.051, 7.234, 16.633], [4.938, 6.712, 20.692], [10.16, 4.152, 18.976], [4.714, 9.163, 19.925], [10.182, 3.86, 23.828], [1.815, 8.891, 19.768], [8.43, 2.566, 24.199], [7.273, 4.281, 19.826], [1.432, 1.196, 22.721], [5.397, 2.671, 18.189], [4.931, 7.818, 24.207], [3.183, 3.858, 23.824], [6.106, 1.083, 16.188], [4.934, 1.195, 22.722], [6.029, 7.079, 15.445], [1.527, 6.512, 20.549], [0.01, 1.301, 17.774], [3.18, 2.607, 22.238], [1.388, 0.075, 18.758], [3.588, 7.121, 18.397], [1.436, 5.006, 24.258], [3.182, 0.08, 22.436], [8.432, 6.452, 22.739], [1.431, 2.566, 24.192], [5.51, 3.624, 15.031], [8.169, 5.592, 18.787], [8.432, 10.262, 24.255], [10.183, 5.336, 22.446], [6.48, 8.157, 20.22], [10.181, 9.115, 23.834], [5.008, 0.244, 17.765], [1.276, 0.109, 14.575], [4.932, 2.565, 24.194], [10.174, 2.611, 22.24], [5.26, 6.678, 17.196], [4.932, 5.005, 24.257], [9.998, 8.178, 20.232], [10.173, 7.862, 22.253], [8.429, 7.819, 24.214], [2.845, 2.503, 15.568], [6.681, 2.609, 22.239], [4.937, 1.683, 20.687], [8.431, 1.199, 22.724], [6.709, 2.424, 20.036], [4.934, 6.447, 22.735], [6.683, 3.858, 23.827], [8.432, 6.717, 20.604], [0.644, 9.217, 17.053], [8.168, 3.388, 15.616], [9.664, 3.224, 17.091], [3.182, 9.114, 23.831], [6.684, 5.334, 22.444], [1.433, 10.261, 24.252], [8.599, 0.391, 18.831], [4.931, 10.261, 24.253], [1.429, 7.819, 24.206], [8.434, 5.007, 24.259], [10.199, 0.126, 15.866], [3.165, 2.331, 20.11], [6.682, 9.113, 23.833], [9.254, 5.262, 16.905], [1.432, 6.448, 22.736], [6.683, 0.081, 22.439], [3.18, 7.859, 22.25], [6.588, 0.497, 18.975], [3.944, 5.164, 16.605], [9.089, 9.856, 14.302], [3.383, 7.807, 20.092], [8.486, 10.253, 16.886], [8.043, 2.454, 17.964], [0.954, 7.018, 14.883], [1.167, 5.277, 19.051], [10.252, 2.146, 15.436], [6.226, 6.029, 12.542], [5.575, 8.902, 17.26], [1.387, 5.716, 17.298], [7.76, 5.707, 15.15], [6.484, 2.92, 16.644], [9.706, 3.268, 13.832], [6.626, 4.99, 17.154], [5.662, 8.512, 12.628], [7.063, 9.116, 15.558], [1.578, 1.273, 20.499], [10.226, 10.085, 19.706], [6.702, 6.98, 18.633], [8.071, 7.757, 13.171], [3.009, 0.639, 14.657], [3.691, 4.106, 15.158], [3.572, -0.026, 16.264], [10.113, 6.93, 18.696], [8.378, 1.961, 13.267]]}, "run_times": ["melt and quench of 2 cells with the learned potential PET-MAD, 64 runs (170 atoms): 2,797 to 6,468 s each on 4 vCPUs (AMD EPYC, Intel Xeon).", "r²SCAN relaxation in VASP, 127 runs (170 atoms): 1,144 to 11,300 s each on 16 vCPUs (AMD EPYC, Intel Xeon).", "HSE06 single point in VASP, 4 runs (170 atoms): 1,618 to 2,633 s each on 16 vCPUs (AMD EPYC)."]}